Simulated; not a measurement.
{"formula": "RbNaTl2Cl4", "space_group": "P2/m", "property": "Bader charges", "method": {"name": "r²SCAN+rVV10, with Bader's analysis of the density", "program": "our DFT code", "known_error": "In our tests on over 100 crystals, our DFT code's and VASP's mean charges of an element differed by 0.01 e in the median, and by about 0.3 e at most, in perchlorates, where our DFT code's match a calculation with all the electrons."}, "notes": ["A Bader charge is not an oxidation state: in a salt it's usually smaller, and in an alloy it also counts how the atoms share the space.", "Our own script averages the atoms' charges, and gives any maximum of the density on a bond between two like atoms of a non-metal or metalloid to those atoms.", "The values leave out spin–orbit coupling.", "The remaining notes are on the crystal's structure and ground state.", "Without spin–orbit coupling, the gap in r²SCAN+rVV10 of a halide of Tl or Pb is typically about 10% too narrow.", "With spin–orbit coupling a gap in r²SCAN+rVV10 is usually too narrow, so it needn't be nearer the real one than the gap without."], "values": {"mean_charges_e": {"Rb": 0.84, "Na": 0.9, "Tl": 0.72, "Cl": -0.8}, "mean_basin_volumes_Å3": {"Rb": 26.2, "Na": 10.4, "Tl": 32.5, "Cl": 35.4}}, "structure": {"cell": {"a": 7.602, "b": 4.367, "c": 7.745, "beta": 108.84}, "sites": [["Rb", "1a", 0, 0, 0], ["Na", "1e", 0.5, 0.5, 0], ["Tl", "1f", 0, 0.5, 0.5], ["Tl", "1g", 0.5, 0, 0.5], ["Cl", "2m", 0.2746, 0, 0.7726], ["Cl", "2n", 0.2688, 0.5, 0.2358]], "relaxed_in": "r²SCAN+rVV10", "starting_structure": "a calculated one from the Alexandria database"}, "ground_state": {"method": "r²SCAN+rVV10", "program": "our DFT code", "energy_above_hull_meV_per_atom": 58, "magnetic_order": "none"}, "run_times": {"this_property": ["Our DFT code, r²SCAN+rVV10 single point with Bader charges (8 atoms, 144 k-points): 30 s on 4 vCPUs (Intel Xeon)."]}}